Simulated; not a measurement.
{"material": "amorphous Hf₅₂Si₄₈ oxynitride with 50% N", "nominal_atomic_percent": {"Hf": 20.0, "N": 30.77, "O": 30.77, "Si": 18.46}, "how_its_cells_were_made": "The learned potential PET-MAD-S 1.6 cooled 6 melts of about 104 atoms (starting temperature 4100 to 4400 K) at 91 to 98 K/ps, with its pressure corrected to DFT's, to 45% of their starting temperature, and then to 300 K in a few ps. VASP, in r²SCAN+rVV10 without spin, then relaxed each glass's atoms and volume at 0 K. Springs kept the hot anions from pairing. So fast a quench leaves more disorder than a real glass has, and the composition may really crystallise or unmix.", "cell": "Number 1 of 6. One cell's values scatter about the glass's.", "atoms_in_the_cell": {"Hf": 21, "N": 32, "O": 32, "Si": 19}, "structure": {"method": "A learned potential's quench, last relaxed in r²SCAN+rVV10 by our DFT code.", "cubic_cell_side_angstrom": 10.849, "positions_angstrom": {"Hf": [[0.58, 1.01, 8.94], [2.52, 7.23, 7.64], [0.61, 4.46, 8.8], [5.01, 0.06, 4.22], [10.29, 10.65, 3.52], [9.32, 7.89, 1.79], [8.1, 5.62, 3.65], [1.96, 4.13, 3.18], [10.65, 9.53, 6.55], [10.46, 5.3, 1.23], [0.78, 1.73, 1.19], [4.98, 7.17, 4.37], [2.48, 6.49, 0.25], [7.99, 5.81, 10.13], [7.79, 1.86, 4.81], [3.68, 2.28, 0.22], [1.15, 9.32, 1.31], [2.98, 10.02, 9.62], [10.83, 7.69, 9.46], [5.96, 2.45, 7.0], [6.81, 3.85, 1.37]], "N": [[9.45, 1.31, 2.25], [10.1, 5.45, 9.99], [3.31, 1.42, 4.46], [0.38, 7.35, 0.74], [2.1, 0.74, 10.79], [8.31, 5.8, 1.37], [9.8, 1.15, 10.47], [5.73, 1.99, 4.86], [0.05, 3.52, 2.31], [1.32, 0.26, 2.7], [8.11, 3.54, 3.29], [9.99, 6.28, 3.12], [4.38, 3.58, 6.32], [9.79, 9.85, 1.47], [0.33, 8.6, 3.26], [1.37, 5.84, 4.54], [7.4, 1.47, 8.93], [1.0, 8.37, 7.67], [9.81, 0.01, 7.81], [3.97, 8.34, 8.6], [4.96, 2.79, 9.2], [0.89, 0.18, 5.35], [2.1, 5.0, 7.15], [9.18, 7.73, 7.79], [7.81, 3.21, 6.34], [4.88, 0.33, 10.44], [1.65, 6.34, 9.32], [9.94, 1.89, 4.62], [3.01, 8.66, 0.62], [6.21, 4.91, 10.63], [10.24, 5.02, 6.8], [4.59, 5.56, 8.42]], "O": [[5.0, 0.06, 2.27], [4.0, 6.43, 6.0], [7.86, 8.15, 3.22], [3.3, 9.74, 4.34], [2.46, 2.73, 1.74], [0.8, 9.5, 10.08], [5.89, 8.99, 0.85], [2.07, 0.05, 8.13], [7.21, 10.79, 3.82], [9.02, 9.6, 5.09], [0.6, 2.28, 7.25], [9.5, 3.11, 8.6], [5.21, 0.7, 7.73], [3.51, 4.41, 10.65], [10.49, 7.48, 5.58], [7.89, 5.07, 8.23], [8.23, 3.23, 0.13], [6.63, 7.33, 9.04], [1.03, 2.94, 9.96], [4.36, 7.48, 2.54], [7.48, 0.59, 6.42], [1.18, 3.33, 5.1], [4.64, 6.92, 10.77], [8.18, 6.29, 5.56], [6.11, 5.81, 3.71], [1.76, 5.42, 1.71], [6.07, 8.85, 4.91], [8.69, 7.97, 10.28], [7.4, 9.75, 8.5], [7.36, 0.28, 0.79], [5.34, 2.61, 1.33], [3.86, 4.03, 3.76]], "Si": [[0.44, 1.87, 5.69], [7.59, 9.29, 4.34], [4.54, 8.14, 1.08], [8.69, 2.26, 9.78], [4.22, 2.81, 4.78], [8.99, 0.37, 0.92], [7.96, 8.29, 8.81], [9.42, 6.63, 6.51], [8.78, 4.05, 7.37], [3.83, 5.0, 6.92], [9.62, 2.76, 3.09], [5.82, 10.64, 0.91], [5.65, 1.2, 9.21], [8.13, 0.24, 7.86], [4.89, 4.41, 9.72], [0.99, 4.86, 5.87], [4.99, 7.12, 9.11], [0.29, 7.09, 4.06], [2.23, 0.15, 4.2]]}}, "density": {"method": "The volume that VASP's r²SCAN+rVV10 gave after the learned potential's quench.", "known_error": "It was 4% from the measured density (root mean square) in 45 oxide glasses and dense films.", "g_per_cm3": 6.82}, "thermal_conductivity": {"method": "Calculated by the harmonic theory of Allen and Feldman, in r²SCAN+rVV10 without spin, by our plane-wave PAW DFT code. That relaxed the cell's atoms again at its volume, to 0.003 eV/Å, and found its force constants by perturbation theory, at 500 eV and Γ. They were interpolated to 4×4×4 wavevectors, with the long-ranged forces of the Born charges. A mode's diffusivity sums its couplings to the others by the heat flux, and we gave that sum's delta function a Gaussian's standard deviation of 1.3 meV, which is four spacings of the lower half of the modes. The modes have Bose–Einstein statistics, and the structure is frozen at every temperature. Anharmonicity, the long free paths of sound waves, any electrons' heat and a film's interfaces are left out.", "known_error": "It usually reads low, and it failed its check on films. For about 55 bulk oxide glasses at room temperature, it gave a median 0.8 of the measured value, and 0.65 to 1.1 for eight in ten. About a quarter of those were measured as diffusivities, which we multiplied by our own heat capacities. For 19 oxide and nitride films the median was 0.8 too, but that range was 0.5 to 1.6, and it predicted the changes between one laboratory's films no better than assuming none. In–Zn and In–Ga–Zn oxides read 0.45 to 0.75, and no oxide of Hf or Zr could be checked. Other temperatures are nearly unchecked, and the cold values can be much lower still, as Si₃N₄'s was at 100 K.", "cautions": ["Some of these results are doubtful; see the notes after them."], "at_300_k_w_per_m_k": 0.694, "along_x_y_and_z_at_300_k_w_per_m_k": [0.676, 0.724, 0.682], "by_temperature_w_per_m_k": {"100 K": 0.313, "150 K": 0.443, "200 K": 0.549, "250 K": 0.631, "300 K": 0.694, "400 K": 0.779, "500 K": 0.83, "600 K": 0.862}, "notes_on_the_results": {"cautions": ["In this cell, some interpolated modes away from Γ are imaginary, and are left out."]}}, "dielectric_response": {"method": "Perturbation theory in r²SCAN+rVV10 by our DFT code, on a shifted 2×2×2 mesh, with the ions' part from the harmonic modes at Γ. One soft mode can dominate that part in a cell.", "known_error": "These weren't themselves checked against measurements. In 356 oxide cells both constants were a median 2% above those of a method in VASP, whose static constant erred by about 25% against measured oxides. That one was 1.6 to 1.8 times too high for five of nine films with much La or Zr, and only 0.4 to 0.6 of the four highest measured constants, those of Nb₂O₅, SrTa₂O₆, LaLuO₃ and a bismuth borate.", "electronic_dielectric_constant": 4.61, "static_dielectric_constant": 15.6, "mean_born_charges_e": {"Hf": 4.56, "N": -2.78, "O": -2.28, "Si": 3.48}}, "run_times": ["r²SCAN+rVV10 relaxation, perturbation theory with a field and Allen–Feldman sums in our DFT code (104 atoms): 893 s on 16 vCPUs (AMD EPYC)."]}